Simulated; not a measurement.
{"material": "amorphous Ta₆₂Hf₁₇Ge₁₁Si₁₀ oxide", "nominal_atomic_percent": {"Ge": 3.32, "Hf": 5.14, "O": 69.79, "Si": 3.02, "Ta": 18.73}, "how_its_cells_were_made": "The learned potential PET-MAD-S 1.6 cooled 6 melts of about 98 atoms (starting temperature 4100 to 4400 K) at 89 to 98 K/ps, with its pressure corrected to DFT's, to 45% of their starting temperature, and then to 300 K in a few ps. VASP, in r²SCAN+rVV10 without spin, then relaxed each glass's atoms and volume at 0 K. Springs kept the hot anions from pairing. So fast a quench leaves more disorder than a real glass has, and the composition may really crystallise or unmix.", "cell": "Number 1 of 6. One cell's values scatter about the glass's.", "atoms_in_the_cell": {"Ge": 3, "Hf": 5, "O": 67, "Si": 3, "Ta": 18}, "structure": {"method": "A learned potential's quench, last relaxed in r²SCAN+rVV10 by our DFT code.", "cubic_cell_side_angstrom": 10.975, "positions_angstrom": {"Ge": [[8.47, 7.9, 8.19], [6.59, 7.26, 10.74], [6.06, 8.79, 6.32]], "Hf": [[8.43, 2.59, 9.17], [2.45, 5.53, 9.49], [6.35, 5.85, 4.56], [6.41, 1.28, 6.68], [8.21, 0.37, 3.55]], "O": [[6.81, 1.91, 10.32], [5.46, 5.39, 6.37], [1.82, 1.7, 8.49], [6.78, 1.69, 2.92], [10.66, 7.7, 1.5], [9.82, 6.36, 3.71], [9.14, 9.29, 8.96], [10.83, 4.06, 1.91], [5.89, 10.47, 6.02], [9.29, 9.11, 3.24], [8.06, 0.95, 7.73], [5.41, 7.76, 5.05], [1.67, 3.76, 10.12], [3.85, 2.17, 10.14], [6.14, 4.41, 3.16], [7.49, 8.23, 0.98], [8.87, 5.83, 1.05], [2.06, 7.39, 3.0], [1.47, 1.71, 2.97], [3.14, 9.99, 7.63], [2.03, 8.44, 0.37], [10.96, 5.13, 5.88], [3.06, 5.77, 0.85], [5.27, 8.28, 7.77], [9.8, 2.77, 7.66], [4.15, 4.67, 8.82], [2.59, 10.48, 1.94], [3.12, 7.48, 9.25], [5.38, 0.01, 1.03], [10.89, 10.52, 1.08], [7.74, 8.31, 6.62], [1.59, 4.23, 4.16], [4.42, 1.72, 7.33], [9.61, 0.7, 9.81], [0.68, 10.0, 9.56], [10.47, 2.45, 5.06], [9.41, 2.73, 0.17], [9.53, 10.72, 5.06], [8.06, 5.58, 5.52], [4.66, 8.44, 2.41], [7.26, 7.04, 3.25], [3.33, 9.58, 4.58], [7.92, 1.53, 5.29], [6.72, 9.96, 3.42], [9.03, 4.52, 9.58], [0.78, 10.04, 3.94], [1.65, 5.52, 7.74], [10.61, 0.07, 7.41], [8.1, 10.9, 1.37], [2.04, 0.91, 5.57], [0.57, 5.9, 10.76], [2.79, 6.72, 5.46], [3.4, 10.47, 10.23], [4.06, 1.17, 3.69], [4.38, 6.04, 3.38], [5.58, 10.77, 8.92], [4.28, 3.33, 1.92], [5.92, 5.81, 0.48], [9.71, 1.56, 2.66], [9.66, 6.78, 7.65], [3.17, 3.78, 6.35], [5.35, 8.52, 10.62], [1.5, 1.34, 0.09], [10.48, 8.2, 5.46], [7.44, 6.99, 9.28], [6.59, 3.1, 7.9], [5.59, 2.82, 5.36]], "Si": [[10.27, 10.47, 8.89], [2.22, 2.29, 9.98], [10.37, 9.45, 4.45]], "Ta": [[4.12, 9.0, 9.07], [6.08, 9.43, 1.8], [0.32, 3.03, 3.44], [9.58, 1.4, 6.43], [3.59, 7.83, 4.05], [1.37, 7.04, 1.26], [1.95, 5.13, 5.91], [4.92, 3.92, 7.29], [1.68, 10.4, 0.23], [2.4, 0.12, 3.69], [9.71, 6.42, 5.76], [9.59, 0.85, 0.86], [10.03, 4.67, 0.17], [2.8, 0.78, 7.21], [5.26, 0.91, 10.34], [5.32, 2.56, 3.49], [4.64, 5.15, 1.75], [8.95, 7.29, 2.42]]}}, "density": {"method": "The volume that VASP's r²SCAN+rVV10 gave after the learned potential's quench.", "known_error": "It was 4% from the measured density (root mean square) in 45 oxide glasses and dense films.", "g_per_cm3": 6.94}, "thermal_conductivity": {"method": "Calculated by the harmonic theory of Allen and Feldman, in r²SCAN+rVV10 without spin, by our plane-wave PAW DFT code. That relaxed the cell's atoms again at its volume, to 0.003 eV/Å, and found its force constants by perturbation theory, at 500 eV and Γ. They were interpolated to 4×4×4 wavevectors, with the long-ranged forces of the Born charges. A mode's diffusivity sums its couplings to the others by the heat flux, and we gave that sum's delta function a Gaussian's standard deviation of 1.2 meV, which is four spacings of the lower half of the modes. The modes have Bose–Einstein statistics, and the structure is frozen at every temperature. Anharmonicity, the long free paths of sound waves, any electrons' heat and a film's interfaces are left out.", "known_error": "It usually reads low, and it failed its check on films. For about 55 bulk oxide glasses at room temperature, it gave a median 0.8 of the measured value, and 0.65 to 1.1 for eight in ten. About a quarter of those were measured as diffusivities, which we multiplied by our own heat capacities. For 19 oxide and nitride films the median was 0.8 too, but that range was 0.5 to 1.6, and it predicted the changes between one laboratory's films no better than assuming none. In–Zn and In–Ga–Zn oxides read 0.45 to 0.75, and no oxide of Hf or Zr could be checked. Other temperatures are nearly unchecked, and the cold values can be much lower still, as Si₃N₄'s was at 100 K.", "at_300_k_w_per_m_k": 0.62, "along_x_y_and_z_at_300_k_w_per_m_k": [0.596, 0.605, 0.66], "by_temperature_w_per_m_k": {"100 K": 0.334, "150 K": 0.441, "200 K": 0.518, "250 K": 0.576, "300 K": 0.62, "400 K": 0.681, "500 K": 0.719, "600 K": 0.742}}, "dielectric_response": {"method": "Perturbation theory in r²SCAN+rVV10 by our DFT code, on a shifted 2×2×2 mesh, with the ions' part from the harmonic modes at Γ. One soft mode can dominate that part in a cell.", "known_error": "These weren't themselves checked against measurements. In 356 oxide cells both constants were a median 2% above those of a method in VASP, whose static constant erred by about 25% against measured oxides. That one was 1.6 to 1.8 times too high for five of nine films with much La or Zr, and only 0.4 to 0.6 of the four highest measured constants, those of Nb₂O₅, SrTa₂O₆, LaLuO₃ and a bismuth borate.", "electronic_dielectric_constant": 3.87, "static_dielectric_constant": 14.4, "mean_born_charges_e": {"Ge": 3.75, "Hf": 5.25, "O": -2.31, "Si": 3.79, "Ta": 5.89}}, "run_times": ["r²SCAN+rVV10 relaxation, perturbation theory with a field and Allen–Feldman sums in our DFT code (96 atoms): 582 s on 16 vCPUs (AMD EPYC)."]}